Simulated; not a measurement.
{"material": "amorphous SiO₂/largely crystalline HfO₂ with an oxide layer of 75% Sr and 25% Ge", "family": "dipole layers between amorphous silica and largely crystalline hafnia", "design": {"dopant": "Ge", "codopant": "Sr", "share": 75}, "added_cations_1e14_per_cm2": {"Ge": 1.81, "Sr": 5.44}, "method": "Learned potentials made this structure. NEP89 quenched the two films, and PET-MAD relaxed them, and then, with every mass set to 25 u, melted the middle of the stack at 5000 K, held it at 3200 K for 4.5 ps, cooled it to 1400 K in 9 ps and then to 100 K, and relaxed it. r²SCAN at 500 eV (PAW, Γ point, dipole correction) then relaxed it for up to 12 steps, towards 0.12 eV/Å. Atoms tagged 0 stayed where the potentials put them, and those tagged 2 moved as one body. The undoped stacks' and crystalline oxides' values were calculated beforehand in the DFT code, with the same PAW files. A threshold shift is the vacuum step of a blank, which is the same stack with a layer of HfO₂, less this stack's.", "check_against_measurements": "This method missed its check: for six elements, differences between mean shifts were 0.32 V off, where 0.25 was allowed and predicting no change gives 0.44. That supports a large change's direction, and not its size. The other quantities are unchecked. No measured shift was compared for Ge. Measured with Sr alone, in other stacks: the most negative of five caps of unknown dose (Kirsch et al., Applied Physics Letters, 2008), whose shifts were 0.25 to 0.6 V in size (Sivasubramani et al., VLSI Symposium 2007).", "limits": "There is no silicon channel, gate metal or fixed charge, and the layer was put at the interface by hand. The potentials have no explicit long-range electrostatics. PET-MAD's energies favour large dipoles more than r²SCAN's do, so it probably exaggerates differences between layers. The slab's free faces can set its gap. The melt's height is fixed by an assumed volume for each oxide, which the added thickness mostly repeats.", "note": "This is one small glass. Its step scatters from glass to glass by 0.6 to 1.2 V, depending on the layer, so only the mean of many is a prediction. A state's shares are as the DFT code divides it among the atoms, and another division would give other shares.", "zero_of_the_shifts": "The blank only adds HfO₂ to HfO₂, which should shift nothing, yet its vacuum step lies 0.26 ± 0.05 V from that of the stack with no layer, for an unknown cause. So the zero of these shifts is unsure by about that much, and those from the blank were mostly more negative than the measured ones.", "threshold_shift_of_all_cells_V": {"mean": -0.923, "standard_error": 0.083, "cells": 128, "mean_from_the_stack_with_no_layer": -0.659}, "r2SCAN": {"vacuum_step_hafnia_less_silica_eV": 0.031, "slab_gap_eV": 3.889, "highest_filled_state_shares": {"O": 0.95, "Si": 0.0, "Hf": 0.04, "Sr": 0.01, "Ge": 0.0}, "lowest_empty_state_shares": {"O": 0.71, "Si": 0.21, "Hf": 0.01, "Sr": 0.06, "Ge": 0.01}, "threshold_shift_V": -1.653, "largest_force_left_eV_per_angstrom": 0.078, "dopants": {"Ge": {"effective_coordination_number": 3.96, "oxygen_bond_angstrom": 1.753, "share_of_its_oxygens_on_Si": 0.25, "share_of_its_oxygens_on_Hf": 0.75}, "Sr": {"effective_coordination_number": 4.66, "oxygen_bond_angstrom": 2.458, "share_of_its_oxygens_on_Si": 0.57, "share_of_its_oxygens_on_Hf": 0.48}}, "Si_O_Si_bridges": 42, "oxygens_on_one_Si": 12, "O_O_bonds": 0}, "structure_from_the_learned_potentials": {"cell_angstrom": [10.5, 10.5, 29.0], "elements": "O Si O Si O O O Si Si Si Si O O O O O O O Si O O O O O O O O Si Si O O O Si Si Si Si O O O O O Si O Si Si O O Si O O O Si Si Si O O Si O O O O O O O O O O Si Si O O Si O O O O Hf O Hf O Hf O O O O O O O Hf O O O O Hf O Hf Hf Hf Hf Hf O O O O O O O O Hf Hf O O O O O O O O Hf Hf O O Hf O Hf O O Hf O Hf O Hf O O Hf O Hf O Hf Hf O Hf O O Sr Ge O Sr Sr Sr O O Sr O O Ge O O O O O Sr", "tags": "111000110111011110001100110111010010110011110001111000000001000001000001122112111111121221121221221122221211112111222112122222222112112122121122111111111111111111", "positions_angstrom": [[8.301, 3.662, 11.481], [2.911, 1.82, 12.27], [6.41, 2.951, 9.565], [8.991, 2.382, 6.339], [5.299, 9.043, 7.238], [9.316, 6.219, 5.253], [1.32, 1.475, 12.329], [0.386, 1.027, 11.089], [4.609, 7.704, 7.821], [2.022, 4.517, 11.471], [8.218, 2.215, 15.98], [3.675, 9.017, 15.014], [9.418, 9.768, 7.601], [1.455, 0.108, 10.148], [6.899, 5.701, 9.582], [2.479, 5.992, 11.768], [4.3, 5.222, 9.502], [3.86, 3.095, 8.126], [1.38, 1.75, 6.698], [6.755, 5.609, 5.246], [2.958, 3.461, 12.36], [4.841, 7.658, 9.434], [10.026, 8.776, 5.252], [5.055, 3.831, 5.987], [10.285, 2.362, 10.33], [7.766, 1.268, 10.464], [8.08, 2.36, 7.693], [5.455, 6.157, 10.122], [9.757, 3.876, 10.803], [0.503, 8.215, 12.394], [10.437, 7.407, 7.451], [9.799, 10.474, 11.573], [5.292, 5.45, 5.919], [2.692, 6.386, 6.27], [2.67, 0.948, 9.421], [8.342, 5.941, 8.879], [5.525, 6.462, 11.657], [9.5, 5.112, 9.704], [0.071, 2.704, 6.612], [8.96, 0.892, 5.635], [2.059, 4.148, 9.836], [4.216, 9.816, 13.571], [0.418, 4.366, 11.822], [9.789, 8.825, 11.565], [9.948, 10.167, 6.102], [8.339, 5.241, 7.438], [8.464, 3.611, 5.42], [7.28, 1.718, 8.949], [8.323, 8.421, 12.019], [5.808, 9.739, 13.566], [8.287, 0.926, 15.102], [4.161, 2.634, 6.604], [5.199, 0.071, 7.753], [8.218, 5.172, 5.819], [0.951, 0.298, 6.1], [2.693, 2.35, 5.933], [10.4, 7.28, 5.82], [2.547, 5.174, 7.363], [3.906, 0.121, 8.732], [10.247, 8.491, 9.924], [8.208, 7.57, 8.72], [5.4, 6.366, 7.286], [3.919, 6.022, 5.236], [6.625, 0.3, 8.461], [1.715, 1.569, 8.262], [3.403, 1.613, 10.698], [4.995, 1.237, 6.627], [9.597, 8.398, 8.45], [3.162, 4.442, 8.691], [3.12, 7.67, 7.164], [1.366, 6.71, 5.418], [7.041, 2.657, 11.117], [6.988, 8.582, 16.636], [1.757, 9.833, 23.76], [1.758, 6.335, 23.764], [2.397, 4.936, 18.505], [4.049, 4.476, 19.652], [1.755, 2.832, 23.76], [6.509, 9.656, 18.286], [7.444, 7.642, 18.989], [4.06, 1.092, 19.554], [10.236, 6.308, 19.94], [2.859, 2.79, 19.889], [2.144, 7.547, 19.141], [4.866, 6.343, 20.02], [4.162, 4.585, 21.751], [7.531, 4.906, 18.473], [9.412, 4.59, 21.749], [2.908, 8.084, 23.336], [5.468, 9.69, 20.08], [0.01, 9.863, 20.105], [9.415, 8.083, 21.751], [3.579, 5.214, 14.602], [2.904, 1.083, 23.333], [6.683, 1.086, 21.947], [0.983, 6.408, 18.019], [0.322, 9.833, 22.231], [5.573, 6.334, 22.235], [3.861, 8.217, 19.754], [7.071, 6.592, 17.293], [9.408, 1.089, 21.748], [1.437, 4.585, 21.946], [9.448, 9.837, 23.699], [9.446, 2.837, 23.7], [8.378, 5.956, 15.964], [9.45, 6.335, 23.706], [8.209, 10.071, 19.191], [0.277, 1.258, 18.063], [9.296, 8.281, 19.6], [9.148, 4.43, 19.675], [6.687, 4.586, 21.945], [4.85, 4.146, 17.778], [0.097, 2.961, 20.034], [5.269, 6.524, 16.329], [4.158, 1.084, 21.75], [7.009, 6.334, 23.763], [4.199, 9.836, 23.708], [2.148, 3.369, 16.437], [6.614, 2.941, 18.217], [8.154, 1.085, 23.332], [2.931, 9.977, 19.924], [4.199, 6.332, 23.704], [8.158, 8.084, 23.334], [1.442, 8.084, 21.944], [2.904, 4.582, 23.334], [7.006, 2.837, 23.761], [6.689, 8.083, 21.946], [5.569, 2.836, 22.234], [7.008, 9.833, 23.761], [9.388, 1.211, 19.462], [2.939, 1.236, 17.925], [5.57, 9.834, 22.235], [8.02, 2.758, 19.857], [4.515, 8.771, 17.814], [0.319, 2.835, 22.231], [6.843, 3.106, 16.153], [8.156, 4.585, 23.334], [1.433, 1.084, 21.944], [1.623, 2.723, 18.232], [0.321, 6.336, 22.235], [5.383, 2.913, 20.054], [3.379, 4.854, 16.454], [4.164, 8.09, 21.753], [4.196, 2.834, 23.703], [1.922, 6.941, 13.952], [4.175, 7.913, 16.318], [5.729, 1.026, 18.196], [7.949, 9.301, 14.475], [2.255, 8.093, 10.684], [5.414, 4.639, 13.326], [10.221, 7.987, 17.857], [9.431, 3.274, 15.509], [1.54, 9.786, 17.954], [2.683, 6.982, 16.596], [3.662, 0.899, 13.378], [9.73, 4.836, 16.158], [8.34, 1.872, 17.619], [3.612, 8.97, 12.351], [5.982, 2.646, 12.249], [10.232, 4.566, 17.904], [0.635, 5.83, 15.9], [6.157, 9.018, 11.308]]}, "structure_after_r2SCAN": {"cell_angstrom": [10.5, 10.5, 29.0], "elements": "O Si O Si O O O Si Si Si Si O O O O O O O Si O O O O O O O O Si Si O O O Si Si Si Si O O O O O Si O Si Si O O Si O O O Si Si Si O O Si O O O O O O O O O O Si Si O O Si O O O O Hf O Hf O Hf O O O O O O O Hf O O O O Hf O Hf Hf Hf Hf Hf O O O O O O O O Hf Hf O O O O O O O O Hf Hf O O Hf O Hf O O Hf O Hf O Hf O O Hf O Hf O Hf Hf O Hf O O Sr Ge O Sr Sr Sr O O Sr O O Ge O O O O O Sr", "tags": "111000110111011110001100110111010010110011110001111000000001000001000001122112111111121221121221221122221211112111222112122222222112112122121122111111111111111111", "positions_angstrom": [[8.324, 3.771, 11.416], [2.997, 2.218, 12.14], [6.398, 2.99, 9.502], [8.991, 2.382, 6.339], [5.299, 9.043, 7.238], [9.316, 6.219, 5.253], [1.428, 1.773, 12.299], [0.478, 1.226, 11.12], [4.609, 7.704, 7.821], [1.997, 4.818, 11.397], [8.305, 3.429, 15.785], [3.872, 9.8, 14.792], [9.418, 9.768, 7.601], [1.545, 0.27, 10.23], [6.902, 5.697, 9.579], [2.416, 6.318, 11.568], [4.327, 5.192, 9.494], [3.86, 3.095, 8.126], [1.38, 1.75, 6.698], [6.755, 5.609, 5.246], [2.993, 3.833, 12.268], [4.84, 7.642, 9.428], [10.026, 8.776, 5.252], [5.055, 3.831, 5.987], [10.338, 2.503, 10.311], [7.764, 1.362, 10.479], [8.08, 2.36, 7.693], [5.452, 6.139, 10.136], [9.795, 3.999, 10.789], [0.724, 8.548, 12.266], [10.437, 7.407, 7.451], [9.878, 10.699, 11.644], [5.292, 5.45, 5.919], [2.692, 6.386, 6.27], [2.731, 1.064, 9.412], [8.342, 5.941, 8.879], [5.577, 6.49, 11.657], [9.55, 5.201, 9.667], [0.071, 2.704, 6.612], [8.96, 0.892, 5.635], [2.008, 4.288, 9.799], [4.433, 10.346, 13.316], [0.421, 4.566, 11.796], [9.905, 9.034, 11.547], [9.948, 10.167, 6.102], [8.339, 5.241, 7.438], [8.464, 3.611, 5.42], [7.273, 1.731, 8.953], [8.479, 8.598, 12.052], [6.022, 10.265, 13.255], [8.338, 2.142, 14.887], [4.161, 2.634, 6.604], [5.199, 0.071, 7.753], [8.218, 5.172, 5.819], [0.951, 0.298, 6.1], [2.693, 2.35, 5.933], [10.4, 7.28, 5.82], [2.547, 5.174, 7.363], [3.906, 0.121, 8.732], [10.258, 8.66, 9.888], [8.208, 7.57, 8.72], [5.4, 6.366, 7.286], [3.919, 6.022, 5.236], [6.625, 0.3, 8.461], [1.715, 1.569, 8.262], [3.44, 1.917, 10.57], [4.995, 1.237, 6.627], [9.597, 8.398, 8.45], [3.162, 4.442, 8.691], [3.12, 7.67, 7.164], [1.366, 6.71, 5.418], [7.036, 2.796, 11.068], [7.078, 9.83, 16.441], [1.822, 11.128, 23.591], [1.823, 7.63, 23.595], [2.469, 6.159, 18.396], [4.128, 5.73, 19.518], [1.82, 4.128, 23.592], [6.606, 10.909, 18.109], [7.556, 8.932, 18.838], [4.153, 2.36, 19.39], [10.333, 7.584, 19.764], [2.953, 4.04, 19.776], [2.264, 8.837, 18.836], [4.932, 7.615, 19.844], [4.227, 5.88, 21.582], [7.607, 6.162, 18.306], [9.477, 5.886, 21.58], [2.973, 9.379, 23.167], [5.55, 10.955, 19.89], [0.093, 11.147, 19.931], [9.48, 9.378, 21.582], [3.986, 5.99, 14.482], [2.969, 2.378, 23.164], [6.748, 2.381, 21.778], [1.102, 7.635, 17.783], [0.387, 11.128, 22.062], [5.638, 7.63, 22.066], [3.938, 9.488, 19.582], [7.252, 7.864, 17.142], [9.474, 2.385, 21.579], [1.502, 5.88, 21.777], [9.513, 11.132, 23.53], [9.511, 4.133, 23.531], [8.49, 7.186, 15.785], [9.515, 7.63, 23.537], [8.326, 11.344, 18.946], [0.36, 2.534, 17.914], [9.416, 9.55, 19.418], [9.236, 5.714, 19.506], [6.752, 5.881, 21.776], [4.931, 5.255, 17.665], [0.181, 4.257, 19.864], [5.435, 7.605, 16.331], [4.223, 2.38, 21.581], [7.074, 7.63, 23.594], [4.264, 11.131, 23.539], [2.148, 4.618, 16.3], [6.715, 4.174, 18.068], [8.219, 2.38, 23.163], [3.014, 11.248, 19.74], [4.264, 7.628, 23.535], [8.223, 9.379, 23.166], [1.507, 9.379, 21.776], [2.97, 5.878, 23.166], [7.071, 4.132, 23.593], [6.754, 9.378, 21.777], [5.634, 4.131, 22.065], [7.073, 11.129, 23.592], [9.474, 2.475, 19.301], [3.033, 2.527, 17.77], [5.635, 11.129, 22.066], [8.116, 4.025, 19.674], [4.603, 9.982, 17.618], [0.384, 4.13, 22.062], [6.892, 4.283, 15.903], [8.221, 5.88, 23.165], [1.498, 2.379, 21.775], [1.699, 3.994, 18.126], [0.386, 7.631, 22.066], [5.496, 4.186, 19.907], [3.564, 5.922, 16.325], [4.229, 9.386, 21.584], [4.261, 4.13, 23.534], [2.288, 7.587, 13.752], [4.324, 8.946, 16.238], [5.834, 2.282, 18.033], [8.131, 10.441, 14.274], [2.379, 8.384, 10.511], [5.82, 4.832, 13.565], [10.317, 9.221, 17.661], [9.481, 4.513, 15.276], [1.629, 11.078, 17.767], [2.851, 7.972, 16.396], [3.834, 1.375, 13.207], [9.825, 6.06, 15.955], [8.439, 3.148, 17.414], [3.816, 9.368, 12.181], [5.979, 2.896, 12.191], [10.291, 5.829, 17.712], [0.717, 7.056, 15.676], [6.292, 8.909, 11.321]]}, "run_times": ["melt and quench of 2 cells with the learned potential PET-MAD, 64 runs (162 atoms): 2,434 to 6,188 s each on 4 vCPUs (AMD EPYC, Intel Xeon).", "r²SCAN relaxation, 128 runs (162 atoms): 106 to 1,242 s each on 16 vCPUs (AMD EPYC, Intel Xeon).", "HSE06 single point, 4 runs (162 atoms): 413 to 866 s each on 16 vCPUs (AMD EPYC, Intel Xeon)."]}